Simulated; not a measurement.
{"formula": "C14H6Br2S4", "space_group": "P2_1/c", "property": "Bader charges", "method": {"name": "r²SCAN+rVV10, with Bader's analysis of the density", "program": "our DFT code", "known_error": "In our tests on over 100 crystals, our DFT code's and VASP's mean charges of an element differed by 0.01 e in the median, and by about 0.3 e at most, in perchlorates, where our DFT code's match a calculation with all the electrons."}, "notes": ["Sites are numbered by element in the order of the structure's list, and are given only where an element's atoms differ by 0.05 e or more.", "A Bader charge is not an oxidation state: in a salt it's usually smaller, and in an alloy it also counts how the atoms share the space.", "Our own script averages the atoms' charges, and gives any maximum of the density on a bond between two like atoms of a non-metal or metalloid to those atoms."], "caution": "The crystal's structure or ground state is in some doubt; see the notes after the results.", "values": {"mean_charges_e": {"C": -0.12, "H": 0.08, "S": 0.3, "Br": -0.04}, "charges_of_unlike_sites_e": {"C1": 0.0, "C2": -0.01, "C3": -0.29, "C4": -0.19, "C5": -0.12, "C6": -0.17, "C7": -0.02}, "mean_basin_volumes_Å3": {"C": 10.6, "H": 6.6, "S": 23.4, "Br": 33.0}}, "structure": {"cell": {"a": 3.868, "b": 11.759, "c": 15.354, "beta": 94.33}, "sites": [["C", "4e", 0.0082, 0.0184, 0.3773], ["C", "4e", 0.0413, 0.0206, 0.7095], ["C", "4e", 0.1347, 0.6237, 0.1117], ["C", "4e", 0.2229, 0.5554, 0.2647], ["C", "4e", 0.33, 0.5379, 0.3552], ["C", "4e", 0.441, 0.0556, 0.0007], ["C", "4e", 0.4956, 0.6081, 0.4175], ["H", "4e", 0.0547, 0.6015, 0.7684], ["H", "4e", 0.1322, 0.6745, 0.0531], ["H", "4e", 0.1514, 0.5279, 0.9293], ["S", "4e", 0.2534, 0.0962, 0.9006], ["S", "4e", 0.327, 0.6759, 0.207], ["Br", "4e", 0.3676, 0.241, 0.6005]], "relaxed_in": "r²SCAN+rVV10", "starting_structure": "a measured one from the Crystallography Open Database"}, "ground_state": {"method": "r²SCAN+rVV10", "program": "our DFT code", "energy_above_hull_meV_per_atom": 237, "magnetic_order": "none"}, "notes_on_the_results": {"notes": ["The remaining notes are on the crystal's structure and ground state.", "In our tests on crystals of molecules, so narrow a gap in r²SCAN+rVV10 was typically 25 to 40% narrower than HSE06's, which may itself be too narrow."]}, "run_times": {"this_property": ["Our DFT code, r²SCAN+rVV10 single point with Bader charges (52 atoms, 64 k-points): 29 s on 16 vCPUs (AMD EPYC)."]}}